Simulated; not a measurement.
{"formula": "Sc3Cu", "space_group": "Pnma", "property": "plasma frequency and Fermi velocity", "method": {"name": "r²SCAN", "program": "The DFT code and BoltzTraP2 26.3.1", "known_error": "In our tests on 28 metals, its plasma frequencies missed the measured ones by 13% in the median and were mostly too high, most of all in the magnets Fe and FeSn, at 1.7 and 2.6 times the measured."}, "notes": ["BoltzTraP2 interpolated the bands from 5104 irreducible k-points. The sums over the Fermi surface are at 300 K, without spin–orbit coupling. The plasma frequency is Drude's, unscreened. All electrons are taken to have one mean free path λ, which isn't calculated. Correlations that make electrons heavier are left out."], "values": {"plasma_frequency_eV": 1.19, "rms_fermi_velocity_1e5_m_per_s": 1.8, "resistivity_times_mean_free_path_1e-16_ohm_m2": 68.4, "lowest_plasma_frequency_eV": 1.02, "highest_plasma_frequency_eV": 1.44, "resistivity_times_mean_free_path_along_best_axis_1e-16_ohm_m2": 47.2, "resistivity_times_mean_free_path_along_worst_axis_1e-16_ohm_m2": 97.2}, "structure": {"cell": {"a": 6.253, "b": 8.831, "c": 6.062}, "sites": [["Sc", "4c", 0.0163, 0.25, 0.1123], ["Sc", "8d", 0.2118, 0.0566, 0.7089], ["Cu", "4c", 0.4441, 0.25, 0.9736]], "relaxed_in": "r²SCAN", "starting_structure": "a calculated one from the Alexandria database"}, "ground_state": {"method": "r²SCAN", "program": "dft", "energy_above_hull_meV_per_atom": 20, "magnetic_order": "none"}, "notes_on_the_results": {"notes": ["The plasma frequency is 1.44 eV along a, 1.08 along c and 1.02 along b, with a root mean square of 1.19. On their own k-mesh, these sums have 0.35 states per eV and atom at the Fermi level.", "The resistivity times λ is 47.2 × 10⁻¹⁶ Ω m² along a, 80.5 along c and 97.2 along b, with a harmonic mean of 68.4."]}, "run_times": {"this_property": ["r²SCAN single point with band energies, 18 runs (16 atoms, 150 k-points): from 16 s (bands at 54 k-points) to 75 s (bands at 851 k-points) on 16 vCPUs, summing to 13 min.", "BoltzTraP2, band interpolation and Boltzmann transport, 5 runs (16 atoms): from 3 s (11 bands, 54 irreducible k-points) to 17 s (12 bands, 1,903 irreducible k-points) on 4 vCPUs (Intel Xeon), summing to 32 s.", "BoltzTraP2, band interpolation and Boltzmann transport (16 atoms, 12 bands, 5,104 irreducible k-points): 1.8 min on 32 vCPUs (AMD EPYC).", "Together these used 4.4 vCPU-hours."]}}